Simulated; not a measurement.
{"formula": "Sc6Os7Al16", "space_group": "Fm-3m", "property": "relaxed structure and formation energy", "method": {"name": "r²SCAN", "program": "dft", "known_error": "On alloys and other crystals with few anions or none in our tests, it missed measured formation enthalpies by 0.05 eV per atom and volumes by 1.5% on average. Its competing phases and elements may have used one too. Put on one zero, their energies agreed within 0.13 meV per atom in nine of ten, but about one magnetic run in fifty ended in another state."}, "notes": ["A learned potential took the relaxation's first steps, and DFT finished it. No distortion of lower symmetry was looked for, except any that an order of spins or orbitals brings, so the crystal may be unstable against one.", "The values with spin–orbit coupling rest on a further run, with no atom moved. All the others leave it out.", "The hull is built from a list of measured and predicted phases of these elements, in the same method. Most of those were relaxed by a learned potential and then loosely by DFT, which in a few left the potential's cell as it was.", "In our tests the cohesive energies of 22 transition metals missed by 0.4 eV per atom on average, and a compound carries its elements' errors in proportion.", "The states at the Fermi level are averaged over about 0.1 eV.", "A label such as Os1 counts that element's sites, in the structure's order.", "The formation energy is relative to hcp Sc (ferromagnetic in r²SCAN, unlike the real metal; the moments lower that metal by about 40 meV per Sc atom), hcp Os and fcc Al.", "Our list of phases has no other structure of this formula, so none was compared."], "structure": {"cell": {"a": 12.341}, "sites": [["Sc", "24e", 0.2856, 0, 0], ["Os", "4a", 0, 0, 0], ["Os", "24d", 0, 0.25, 0.25], ["Al", "32f", 0.1211, 0.1211, 0.1211], ["Al", "32f", 0.3366, 0.3366, 0.3366]], "relaxed_in": "r²SCAN", "before_relaxation": {"source": "a calculated one from the Materials Project", "space_group": "Fm-3m", "cell": {"a": 12.337}, "sites": [["Sc", "24e", 0.2858, 0, 0], ["Os", "4a", 0, 0, 0], ["Os", "24d", 0, 0.25, 0.25], ["Al", "32f", 0.1212, 0.1212, 0.1212], ["Al", "32f", 0.3366, 0.3366, 0.3366]]}}, "values": {"formation_energy_eV_per_atom": -0.657, "energy_above_hull_meV_per_atom": 3, "cohesive_energy_eV_per_atom": 5.43, "band_gap_eV": 0.0, "states_at_fermi_level_per_eV_per_atom": 0.44, "unenhanced_sommerfeld_coefficient_mJ_per_K2_per_mol_of_atoms": 1.04, "density_g_per_cm3": 7.18, "volume_Å3_per_atom": 16.2, "magnetic_order": "none", "formation_energy_with_spin_orbit_eV_per_atom": -0.652, "band_gap_with_spin_orbit_eV": 0.0, "states_at_fermi_level_with_spin_orbit_per_eV_per_atom": 0.55, "dimensions_of_bonding": 3, "is_polar": false, "nearest_neighbours_Å": {"Os–Al": 2.52, "Sc–Al": 2.92}, "neighbours": {"Sc": "8 Al (4 at 2.92 and 4 at 2.93 Å), 4 Os at 3.12 Å and 4 Sc at 3.74 Å [1 more Os at 3.52 Å]", "Os1": "8 Al at 2.59 Å [cube]", "Os2": "8 Al (4 at 2.52 and 4 at 2.70 Å) and 4 Sc at 3.12 Å [icosahedron]", "Al1": "4 Os (1 at 2.59 and 3 at 2.70 Å), 6 Al (3 at 2.76 and 3 at 2.99 Å) and 3 Sc at 2.93 Å", "Al2": "3 Os at 2.52 Å, 6 Al (3 at 2.76 and 3 at 3.02 Å) and 3 Sc at 2.92 Å [icosahedron]"}, "lowest_mixture_of_other_formulas": [{"formula": "Sc2OsAl3", "space_group": "P6_3/mmc", "share_of_atoms": 0.517, "formation_energy_eV_per_atom": -0.678, "structure_is_by_analogy": true}, {"formula": "OsAl2", "space_group": "I4/mmm", "share_of_atoms": 0.379, "formation_energy_eV_per_atom": -0.632, "structure_is_from": "the Materials Project"}, {"formula": "Sc6Os5Al7", "space_group": "P6_3/mcm", "share_of_atoms": 0.103, "formation_energy_eV_per_atom": -0.675, "structure_is_by_analogy": true}], "energy_above_that_mixture_meV_per_atom": 3}, "notes_on_the_results": {"notes": ["The relaxed crystal is itself among the listed phases, one from the Materials Project, and the Materials Project or the COD lists a sample in its space group.", "No lower state came from starting with parallel spins."]}, "run_times": {"relaxation_and_ground_state": ["The learned potential PET-MAD, first guess at the structure, which DFT may not use (29 atoms): 18 s on 4 vCPUs (AMD EPYC).", "r²SCAN single point, 5 runs (29 atoms): from 15 s (3×3×3 k-mesh, spin-polarised) to 35 s (4×4×4 k-mesh, spin-polarised, light settings) on 4 vCPUs (Intel Xeon), summing to 1.9 min.", "r²SCAN relaxation (29 atoms, 5×5×5 k-mesh, 4 steps): 48 s on 4 vCPUs (Intel Xeon Platinum 8259CL).", "r²SCAN single point with band energies (29 atoms, 5×5×5 k-mesh, bands at 32 k-points): 24 s on 4 vCPUs (Intel Xeon 6975P-C).", "r²SCAN single point with density of states (29 atoms, 4×4×4 k-mesh, 8×8×8 k-mesh for the density of states): 7 s on 16 vCPUs (AMD EPYC).", "r²SCAN+SOC single point with density of states (29 atoms, 4×4×4 k-mesh, 8×8×8 k-mesh for the density of states): 30 s on 16 vCPUs (AMD EPYC).", "Together these used 23 vCPU-minutes."]}}